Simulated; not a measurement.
{"formula": "Ag4CuF5", "space_group": "I4/m", "property": "Bader charges", "method": {"name": "r²SCAN, with Bader's analysis of the density", "program": "our DFT code", "known_error": "In our tests on over 100 crystals, our DFT code's and VASP's mean charges of an element differed by 0.01 e in the median, and by about 0.3 e at most, in perchlorates, where our DFT code's match a calculation with all the electrons."}, "notes": ["A Bader charge is not an oxidation state: in a salt it's usually smaller, and in an alloy it also counts how the atoms share the space.", "Our own script averages the atoms' charges, and gives any maximum of the density on a bond between two like atoms of a non-metal or metalloid to those atoms.", "Electrons between the atoms, as in an electride, count as an atom's unless the density has a maximum there.", "The remaining notes are on the crystal's structure and ground state.", "Without a U, r²SCAN can turn an insulating oxide or halide with moments into a metal.", "r²SCAN can give a metal moments that are too large, or that the real one lacks, and can choose the wrong order."], "values": {"mean_charges_e": {"Ag": 0.55, "Cu": 1.47, "F": -0.74}, "mean_basin_volumes_Å3": {"Ag": 17.6, "Cu": 8.3, "F": 12.3}}, "structure": {"cell": {"a": 8.689, "c": 3.716}, "sites": [["Ag", "8h", 0.1419, 0.4046, 0], ["Cu", "2a", 0, 0, 0], ["F", "2b", 0, 0, 0.5], ["F", "8h", 0.1342, 0.8039, 0]], "relaxed_in": "r²SCAN", "starting_structure": "a calculated one from the Open Quantum Materials Database"}, "ground_state": {"method": "r²SCAN", "program": "our DFT code", "energy_above_hull_meV_per_atom": 13, "magnetic_order": "antiferromagnetic"}, "run_times": {"this_property": ["Our DFT code, r²SCAN single point with Bader charges (20 atoms, 324 k-points, spin-polarised): 70 s on 16 vCPUs (AMD EPYC)."]}}